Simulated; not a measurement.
{"pair": "Si–Pd", "atomic_numbers": [14, 46], "series": ["Short-range repulsion between Si and another atom", "Short-range repulsion between Pd and another atom"], "about": "The energy of two neutral atoms as they're pushed together, over that of the separate atoms in the same method. It sets how an ion scatters and slows in plasma etching, sputtering and implantation. Each value is that of the lowest electronic state found with the nuclei at rest. A real collision can be too fast to stay in that state, and can eject electrons, and in a solid the neighbours change the last few eV.", "method": "All-electron calculations in PySCF, spin-unrestricted, with scalar relativity (spin-free X2C), Gaussian nuclei, density fitting and no spin–orbit coupling. The basis is Dyall's uncontracted all-electron triple-zeta one, to which we added even-tempered diffuse functions, and d and f functions in its gaps. It has no counterpoise correction. Of the functionals, r²SCAN is the main one, and only ωB97M-V has a term for dispersion.", "search": "At each distance r²SCAN searched the spins and the numbers of filled σ, π, δ and φ orbitals, in the like double-zeta basis, with real orbitals and the symmetry C2v. It moved one electron at a time, tried the neighbouring distances' configurations and orbitals, and tried opposite spins on the two atoms. The other methods ranked up to twelve of its configurations within 2 eV of its lowest, in that basis. Its own lowest few and each of theirs were then run in the triple-zeta basis, where each method gives its lowest. They all start from r²SCAN's orbitals, so they can miss a state that it puts higher or lacks, as where Hartree–Fock would part the two spins further, or slide into another of the same symmetry. No solution's stability was tested, so one may be a saddle point, and too high. For each free atom, up to eight within 2 eV were run in every method. A d-block atom was also run from every high-spin filling of its s and d orbitals, and of their hybrids. Under about 100 eV, Hartree–Fock then made a like search of its own for the pair, and gives the lower of its two results. MP2 and CCSD(T) weren't run on that search's states.", "correlated_methods": "CCSD(T) is unrestricted MP2 in the triple-zeta basis, plus the difference between CCSD(T) and MP2 in the double-zeta one, without its highest empty orbitals. For the pair it's the lowest over the configurations that are lowest in r²SCAN, ωB97M-V or MP2. A run with an amplitude over 0.6 has broken down, and isn't counted, for the pair or for an atom. CCSD(T) also needs the same Hartree–Fock determinant in both bases. So under 100 eV it isn't given where a jump in the difference between their MP2 correlation energies suggests otherwise, as at about 0.2% of points. MP2 and CCSD(T) correlate the outer 30 of the 60 electrons, and are given only at distances where a gap still lies between those and the rest. In MP2 tests of four heavy pairs that freeze shallow shells, that raised the repulsion by up to 4% at 20 to 110 eV, and by up to 16% at a few eV.", "formulas": "ZBL, Kr–C and Molière aren't calculations of this pair. They're the general screened Coulomb formulas that simulators of sputtering and implantation use, with the last two on Firsov's screening length, as in SDTrimSP's manual (Mutzke et al., report IPP 2019-02).", "numerical_checks": "A sample of 89 pairs was searched again, about twice as widely. Atoms with open d shells are the hardest to search, and there is one such atom in 39 of those pairs, and two in 14. Of the sample's 1845 distances, the second search was over 0.05 eV lower at 5 (at worst by 0.08 eV, for Mg–La at 2.2 Å, or 4% of its energy of 2.11 eV), and the first at 4 (at worst by 0.12 eV, for Br–Zr at 2 Å, or 7.1% of its energy of -1.67 eV). At 24 test geometries of 12 pairs, a much finer grid, exact integrals on the same density, and dropping fewer nearly dependent functions each moved r²SCAN's repulsion by at most 0.004 eV, and at most 0.7%.", "lab_check": "This sort of pair hasn't been checked against measurements, which we have only for pairs of noble gases. Pairs of noble gases missed our check against 26 curves of 14 pairs, which were fitted to the scattering of fast beams between 1954 and 1974, and mostly come from one review (Leonas, Sov. Phys. Usp. 15, 266 (1973)). At the middles of those curves, from 0.4 to 78 eV, r²SCAN's closest approach is off by a mean 5.4% (the mark was 5%, the signed mean is +3.7% and the worst 13%), CCSD(T)'s by 5.4% and the ZBL formula's by 9.7%. In its changes between pairs, of a mean 0.61 Å, r²SCAN is off by 21% (the mark was a third), with the right sign in 219 of the 222 over 0.1 Å.", "doubts": ["Some of these results are doubtful; see the notes after them."], "free_atoms_in_r²SCAN": {"Si": {"spin": 2, "highest_filled_level_eV": -4.9}, "Pd": {"spin": 0, "highest_filled_level_eV": -4.03, "spin_in_other_methods": {"Hartree–Fock": 2}}}, "energies_eV": [{"distance_Å": 0.2, "r²SCAN": 11493.7, "LDA": 11474.8, "PBE0": 11490.0, "ωB97M-V": 11494.7, "Hartree–Fock": 11502.9, "MP2": 11499.2, "CCSD(T)": 11499.6, "ZBL": 11472.3, "Kr–C": 11267.0, "Molière": 10952.1}, {"distance_Å": 0.25, "r²SCAN": 7049.5, "LDA": 7033.9, "PBE0": 7046.7, "ωB97M-V": 7050.4, "Hartree–Fock": 7056.4, "MP2": 7052.8, "CCSD(T)": 7053.1, "ZBL": 7072.4, "Kr–C": 7002.5, "Molière": 6960.7}, {"distance_Å": 0.3, "r²SCAN": 4647.5, "LDA": 4633.6, "PBE0": 4645.3, "ωB97M-V": 4648.5, "Hartree–Fock": 4654.6, "MP2": 4650.6, "CCSD(T)": 4650.9, "ZBL": 4614.8, "Kr–C": 4605.7, "Molière": 4725.1}, {"distance_Å": 0.35, "r²SCAN": 3239.6, "LDA": 3227.1, "PBE0": 3238.0, "ωB97M-V": 3240.9, "Hartree–Fock": 3248.1, "MP2": 3243.2, "CCSD(T)": 3243.7, "ZBL": 3141.0, "Kr–C": 3153.4, "Molière": 3357.6}, {"distance_Å": 0.4, "r²SCAN": 2296.1, "LDA": 2286.4, "PBE0": 2294.9, "ωB97M-V": 2297.2, "Hartree–Fock": 2301.8, "MP2": 2298.3, "CCSD(T)": 2298.6, "ZBL": 2209.5, "Kr–C": 2226.0, "Molière": 2464.7}, {"distance_Å": 0.45, "r²SCAN": 1642.2, "LDA": 1634.7, "PBE0": 1641.5, "ωB97M-V": 1643.3, "Hartree–Fock": 1646.0, "MP2": 1643.4, "CCSD(T)": 1643.6, "ZBL": 1596.1, "Kr–C": 1610.1, "Molière": 1852.4}, {"distance_Å": 0.5, "r²SCAN": 1201.9, "LDA": 1195.5, "PBE0": 1201.5, "ωB97M-V": 1202.9, "Hartree–Fock": 1205.3, "MP2": 1202.7, "CCSD(T)": 1202.8, "ZBL": 1178.4, "Kr–C": 1188.4, "Molière": 1416.8}, {"distance_Å": 0.6, "r²SCAN": 685.8, "LDA": 680.5, "PBE0": 685.5, "ωB97M-V": 686.5, "Hartree–Fock": 689.2, "MP2": 686.2, "CCSD(T)": 686.3, "ZBL": 676.2, "Kr–C": 679.8, "Molière": 860.1}, {"distance_Å": 0.7, "r²SCAN": 416.8, "LDA": 412.7, "PBE0": 416.7, "ωB97M-V": 417.5, "Hartree–Fock": 419.5, "MP2": 417.3, "CCSD(T)": 417.3, "ZBL": 408.8, "Kr–C": 409.3, "Molière": 540.0}, {"distance_Å": 0.8, "r²SCAN": 261.2, "LDA": 257.7, "PBE0": 261.2, "ωB97M-V": 262.2, "Hartree–Fock": 263.9, "MP2": 261.9, "CCSD(T)": 261.9, "ZBL": 256.9, "Kr–C": 256.1, "Molière": 346.9}, {"distance_Å": 0.9, "r²SCAN": 161.5, "LDA": 158.8, "PBE0": 161.8, "ωB97M-V": 162.7, "Hartree–Fock": 164.5, "MP2": 162.2, "CCSD(T)": 162.5, "ZBL": 166.3, "Kr–C": 165.1, "Molière": 226.6}, {"distance_Å": 1.0, "r²SCAN": 97.7, "LDA": 95.62, "PBE0": 98.09, "ωB97M-V": 98.78, "Hartree–Fock": 100.5, "MP2": 98.02, "CCSD(T)": 98.4, "ZBL": 110.3, "Kr–C": 108.9, "Molière": 149.9}, {"distance_Å": 1.1, "r²SCAN": 58.67, "LDA": 57.06, "PBE0": 59.18, "ωB97M-V": 59.71, "Hartree–Fock": 61.1, "MP2": 58.92, "CCSD(T)": 59.26, "ZBL": 74.67, "Kr–C": 73.11, "Molière": 100.2}, {"distance_Å": 1.2, "r²SCAN": 34.93, "LDA": 33.64, "PBE0": 35.47, "ωB97M-V": 35.94, "Hartree–Fock": 37.19, "MP2": 35.15, "CCSD(T)": 35.49, "ZBL": 51.46, "Kr–C": 49.75, "Molière": 67.53}, {"distance_Å": 1.3, "r²SCAN": 20.36, "LDA": 19.03, "PBE0": 20.92, "ωB97M-V": 21.35, "Hartree–Fock": 22.61, "MP2": 20.29, "CCSD(T)": 20.73, "ZBL": 36.05, "Kr–C": 34.23, "Molière": 45.84}, {"distance_Å": 1.4, "r²SCAN": 11.19, "LDA": 9.791, "PBE0": 11.72, "ωB97M-V": 12.04, "Hartree–Fock": 13.59, "MP2": 10.85, "CCSD(T)": 11.36, "ZBL": 25.63, "Kr–C": 23.75, "Molière": 31.29}, {"distance_Å": 1.5, "r²SCAN": 5.263, "LDA": 3.949, "PBE0": 5.814, "ωB97M-V": 6.115, "Hartree–Fock": 7.941, "MP2": 4.853, "CCSD(T)": 5.443, "ZBL": 18.47, "Kr–C": 16.6, "Molière": 21.48}, {"distance_Å": 1.6, "r²SCAN": 1.501, "LDA": 0.256, "PBE0": 2.07, "ωB97M-V": 2.358, "Hartree–Fock": 4.372, "MP2": 1.048, "CCSD(T)": 1.687, "ZBL": 13.48, "Kr–C": 11.67, "Molière": 14.8}, {"distance_Å": 1.8, "r²SCAN": -2.271, "LDA": -3.398, "PBE0": -1.677, "ωB97M-V": -1.412, "Hartree–Fock": 0.728, "MP2": -2.697, "CCSD(T)": -2.078, "ZBL": 7.422, "Kr–C": 5.845, "Molière": 7.114}, {"distance_Å": 2.0, "r²SCAN": -3.418, "LDA": -4.448, "PBE0": -2.819, "ωB97M-V": -2.575, "Hartree–Fock": -0.575, "MP2": -3.679, "CCSD(T)": -3.21, "ZBL": 4.249, "Kr–C": 2.97, "Molière": 3.461}], "closest_approach": {"about": "The turning point of a head-on collision with that energy in the centre-of-mass frame, by interpolating each method's energies.", "values": [{"energy_eV": 1, "distance_Å": {"r²SCAN": 1.618, "LDA": 1.575, "PBE0": 1.64, "ωB97M-V": 1.651, "Hartree–Fock": 1.776, "MP2": 1.602, "CCSD(T)": 1.625, "ZBL": 2.575, "Kr–C": 2.328, "Molière": 2.351}, "formulas'_errors_in_%_of_r²SCAN's_distance": {"ZBL": 59.1, "Kr–C": 43.9, "Molière": 45.3}, "of_the_methods_but_Hartree–Fock": {"spread_in_%_of_r²SCAN's_distance": 4.7, "against_ZBL": "all stop the atoms closer together"}}, {"energy_eV": 3, "distance_Å": {"r²SCAN": 1.554, "LDA": 1.522, "PBE0": 1.57, "ωB97M-V": 1.579, "Hartree–Fock": 1.654, "MP2": 1.543, "CCSD(T)": 1.559, "ZBL": 2.131, "Kr–C": 1.997, "Molière": 2.04}, "formulas'_errors_in_%_of_r²SCAN's_distance": {"ZBL": 37.1, "Kr–C": 28.5, "Molière": 31.3}, "of_the_methods_but_Hartree–Fock": {"spread_in_%_of_r²SCAN's_distance": 3.7, "against_ZBL": "all stop the atoms closer together"}}, {"energy_eV": 10, "distance_Å": {"r²SCAN": 1.417, "LDA": 1.397, "PBE0": 1.425, "ωB97M-V": 1.43, "Hartree–Fock": 1.458, "MP2": 1.412, "CCSD(T)": 1.419, "ZBL": 1.698, "Kr–C": 1.644, "Molière": 1.707}, "formulas'_errors_in_%_of_r²SCAN's_distance": {"ZBL": 19.9, "Kr–C": 16.0, "Molière": 20.4}, "of_the_methods_but_Hartree–Fock": {"spread_in_%_of_r²SCAN's_distance": 2.3, "against_ZBL": "all stop the atoms closer together"}}, {"energy_eV": 30, "distance_Å": {"r²SCAN": 1.229, "LDA": 1.221, "PBE0": 1.232, "ωB97M-V": 1.235, "Hartree–Fock": 1.243, "MP2": 1.23, "CCSD(T)": 1.232, "ZBL": 1.353, "Kr–C": 1.336, "Molière": 1.411}, "formulas'_errors_in_%_of_r²SCAN's_distance": {"ZBL": 10.1, "Kr–C": 8.7, "Molière": 14.8}, "of_the_methods_but_Hartree–Fock": {"spread_in_%_of_r²SCAN's_distance": 1.2, "against_ZBL": "all stop the atoms closer together"}}, {"energy_eV": 100, "distance_Å": {"r²SCAN": 0.995, "LDA": 0.991, "PBE0": 0.996, "ωB97M-V": 0.998, "Hartree–Fock": 1.001, "MP2": 0.996, "CCSD(T)": 0.997, "ZBL": 1.025, "Kr–C": 1.021, "Molière": 1.101}, "formulas'_errors_in_%_of_r²SCAN's_distance": {"ZBL": 2.9, "Kr–C": 2.6, "Molière": 10.6}, "of_the_methods_but_Hartree–Fock": {"spread_in_%_of_r²SCAN's_distance": 0.6, "against_ZBL": "all stop the atoms closer together"}}, {"energy_eV": 300, "distance_Å": {"r²SCAN": 0.77, "LDA": 0.768, "PBE0": 0.77, "ωB97M-V": 0.771, "Hartree–Fock": 0.772, "MP2": 0.771, "CCSD(T)": 0.771, "ZBL": 0.766, "Kr–C": 0.765, "Molière": 0.834}, "formulas'_errors_in_%_of_r²SCAN's_distance": {"ZBL": -0.6, "Kr–C": -0.6, "Molière": 8.2}, "of_the_methods_but_Hartree–Fock": {"spread_in_%_of_r²SCAN's_distance": 0.4, "against_ZBL": "all stop the atoms farther apart"}}, {"energy_eV": 1000, "distance_Å": {"r²SCAN": 0.531, "LDA": 0.53, "PBE0": 0.531, "ωB97M-V": 0.531, "Hartree–Fock": 0.532, "MP2": 0.531, "CCSD(T)": 0.531, "ZBL": 0.528, "Kr–C": 0.53, "Molière": 0.569}, "formulas'_errors_in_%_of_r²SCAN's_distance": {"ZBL": -0.5, "Kr–C": -0.3, "Molière": 7.1}, "of_the_methods_but_Hartree–Fock": {"spread_in_%_of_r²SCAN's_distance": 0.2, "against_ZBL": "all stop the atoms farther apart"}}, {"energy_eV": 3000, "distance_Å": {"r²SCAN": 0.361, "LDA": 0.3604, "PBE0": 0.3609, "ωB97M-V": 0.3611, "Hartree–Fock": 0.3614, "MP2": 0.3612, "CCSD(T)": 0.3612, "ZBL": 0.3563, "Kr–C": 0.3569, "Molière": 0.3677}, "formulas'_errors_in_%_of_r²SCAN's_distance": {"ZBL": -1.3, "Kr–C": -1.1, "Molière": 1.9}, "of_the_methods_but_Hartree–Fock": {"spread_in_%_of_r²SCAN's_distance": 0.2, "against_ZBL": "all stop the atoms farther apart"}}]}, "momentum_transfer_cross_section": {"about": "The classical scattering integral of 1 − cos θ over the impact area, at that energy in the centre-of-mass frame, by our own quadrature. A calculated curve counts only where it's positive, so the pair's attraction is left out. The nuclear stopping is the energy that the moving atom loses to one at rest, integrated over the impact area, and so is that area times half its loss in a head-on collision. It's for the elements' mean masses, and leaves out electronic stopping.", "values": [{"energy_eV": 100, "area_Å²": {"r²SCAN": 3.59, "LDA": 3.56, "PBE0": 3.6, "ωB97M-V": 3.61, "Hartree–Fock": 3.62, "MP2": 3.6, "CCSD(T)": 3.6, "ZBL": 3.92, "Kr–C": 3.88, "Molière": 4.45}, "formulas'_errors_in_%_of_r²SCAN's_area": {"ZBL": 9.1, "Kr–C": 8.2, "Molière": 24.0}, "nuclear_stopping": {"Si on Pd": {"energy_in_the_laboratory_eV": 126, "eV_Å²": {"r²SCAN": 150.0, "ZBL": 164.0}}, "Pd on Si": {"energy_in_the_laboratory_eV": 479, "eV_Å²": {"r²SCAN": 568.0, "ZBL": 620.0}}}}, {"energy_eV": 300, "area_Å²": {"r²SCAN": 2.27, "LDA": 2.25, "PBE0": 2.27, "ωB97M-V": 2.27, "Hartree–Fock": 2.28, "MP2": 2.27, "CCSD(T)": 2.27, "ZBL": 2.26, "Kr–C": 2.26, "Molière": 2.67}, "formulas'_errors_in_%_of_r²SCAN's_area": {"ZBL": -0.2, "Kr–C": -0.3, "Molière": 17.7}, "nuclear_stopping": {"Si on Pd": {"energy_in_the_laboratory_eV": 379, "eV_Å²": {"r²SCAN": 284.0, "ZBL": 283.0}}, "Pd on Si": {"energy_in_the_laboratory_eV": 1437, "eV_Å²": {"r²SCAN": 1080.0, "ZBL": 1070.0}}}}, {"energy_eV": 1000, "area_Å²": {"r²SCAN": 1.15, "LDA": 1.14, "PBE0": 1.15, "ωB97M-V": 1.15, "Hartree–Fock": 1.15, "MP2": 1.15, "CCSD(T)": 1.15, "ZBL": 1.13, "Kr–C": 1.13, "Molière": 1.33}, "formulas'_errors_in_%_of_r²SCAN's_area": {"ZBL": -1.9, "Kr–C": -1.5, "Molière": 15.9}, "nuclear_stopping": {"Si on Pd": {"energy_in_the_laboratory_eV": 1264, "eV_Å²": {"r²SCAN": 479.0, "ZBL": 470.0}}, "Pd on Si": {"energy_in_the_laboratory_eV": 4789, "eV_Å²": {"r²SCAN": 1820.0, "ZBL": 1780.0}}}}, {"energy_eV": 3000, "area_Å²": {"r²SCAN": 0.553, "LDA": 0.551, "PBE0": 0.552, "ωB97M-V": 0.553, "Hartree–Fock": 0.553, "MP2": 0.553, "CCSD(T)": 0.553, "ZBL": 0.538, "Kr–C": 0.542, "Molière": 0.602}, "formulas'_errors_in_%_of_r²SCAN's_area": {"ZBL": -2.5, "Kr–C": -2.0, "Molière": 9.0}, "nuclear_stopping": {"Si on Pd": {"energy_in_the_laboratory_eV": 3792, "eV_Å²": {"r²SCAN": 692.0, "ZBL": 675.0}}, "Pd on Si": {"energy_in_the_laboratory_eV": 14368, "eV_Å²": {"r²SCAN": 2620.0, "ZBL": 2560.0}}}}]}, "electronic_states": {"about": "In r²SCAN. The screening is the energy as a share of the bare nuclei's repulsion. The spin is the excess of electrons with one spin over those with the other, or 2S. Where S² is well over S(S + 1), the determinant mixes several spin states, and its spin needn't be the true ground state's. Other methods' spins are given where their lowest configuration's differs. A dipole is positive if the second atom's end is. The next configuration's energy is over the lowest's, and is given only where one that was run lies within 1 eV. It has to differ in its numbers of σ, π, δ or φ electrons, or of doubly filled orbitals.", "values": [{"distance_Å": 0.2, "screening": 0.248, "electrons": "24 σ, 28 π, 8 δ", "spin": 0, "S²": 0.0, "highest_filled_level_eV": -7.02, "dipole_D": 0.17, "starts_tried": 4}, {"distance_Å": 0.25, "screening": 0.19, "electrons": "24 σ, 28 π, 8 δ", "spin": 0, "S²": 0.0, "highest_filled_level_eV": -7.16, "dipole_D": -0.9, "starts_tried": 7}, {"distance_Å": 0.3, "screening": 0.15, "electrons": "24 σ, 28 π, 8 δ", "spin": 0, "S²": 0.0, "highest_filled_level_eV": -7.2, "dipole_D": -1.84, "starts_tried": 9}, {"distance_Å": 0.35, "screening": 0.122, "electrons": "26 σ, 26 π, 8 δ", "spin": 2, "S²": 2.01, "highest_filled_level_eV": -5.58, "dipole_D": -1.4, "next_configuration_eV": 0.1, "starts_tried": 12}, {"distance_Å": 0.4, "screening": 0.099, "electrons": "26 σ, 26 π, 8 δ", "spin": 2, "S²": 2.01, "highest_filled_level_eV": -5.37, "dipole_D": -1.85, "next_configuration_eV": 0.32, "starts_tried": 11}, {"distance_Å": 0.45, "screening": 0.0797, "electrons": "25 σ, 27 π, 8 δ", "spin": 2, "S²": 2.01, "highest_filled_level_eV": -5.1, "dipole_D": -0.04, "next_configuration_eV": 0.21, "starts_tried": 11}, {"distance_Å": 0.5, "screening": 0.0648, "electrons": "25 σ, 27 π, 8 δ", "spin": 2, "S²": 2.01, "highest_filled_level_eV": -5.73, "dipole_D": 0.5, "spin_in_other_methods": {"LDA": 0, "ωB97M-V": 0, "MP2": 0, "CCSD(T)": 0}, "next_configuration_eV": 0.29, "starts_tried": 11}, {"distance_Å": 0.6, "screening": 0.0444, "electrons": "24 σ, 28 π, 8 δ", "spin": 0, "S²": 0.0, "highest_filled_level_eV": -6.25, "dipole_D": 3.64, "next_configuration_eV": 0.99, "starts_tried": 8}, {"distance_Å": 0.7, "screening": 0.0315, "electrons": "25 σ, 27 π, 8 δ", "spin": 2, "S²": 2.01, "highest_filled_level_eV": -5.75, "dipole_D": 2.08, "spin_in_other_methods": {"LDA": 0, "PBE0": 0, "ωB97M-V": 0, "MP2": 0, "CCSD(T)": 0}, "next_configuration_eV": 0.08, "starts_tried": 12}, {"distance_Å": 0.8, "screening": 0.0225, "electrons": "26 σ, 26 π, 8 δ", "spin": 2, "S²": 2.03, "highest_filled_level_eV": -5.07, "dipole_D": 2.21, "next_configuration_eV": 0.07, "starts_tried": 17}, {"distance_Å": 0.9, "screening": 0.0157, "electrons": "26 σ, 26 π, 8 δ", "spin": 2, "S²": 2.14, "highest_filled_level_eV": -4.86, "dipole_D": 4.38, "spin_in_other_methods": {"Hartree–Fock": 4}, "next_configuration_eV": 0.66, "starts_tried": 16}, {"distance_Å": 1.0, "screening": 0.0105, "electrons": "26 σ, 26 π, 8 δ", "spin": 2, "S²": 2.02, "highest_filled_level_eV": -4.33, "dipole_D": 3.28, "next_configuration_eV": 0.13, "starts_tried": 14}, {"distance_Å": 1.1, "screening": 0.00696, "electrons": "27 σ, 25 π, 8 δ", "spin": 2, "S²": 2.01, "highest_filled_level_eV": -4.44, "dipole_D": -0.88, "next_configuration_eV": 0.25, "starts_tried": 11}, {"distance_Å": 1.2, "screening": 0.00452, "electrons": "27 σ, 25 π, 8 δ", "spin": 2, "S²": 2.01, "highest_filled_level_eV": -4.18, "dipole_D": -0.57, "next_configuration_eV": 0.59, "starts_tried": 12}, {"distance_Å": 1.3, "screening": 0.00285, "electrons": "27 σ, 25 π, 8 δ", "spin": 2, "S²": 2.01, "highest_filled_level_eV": -4.03, "dipole_D": -0.22, "spin_in_other_methods": {"LDA": 0, "MP2": 0, "CCSD(T)": 0}, "next_configuration_eV": 0.2, "starts_tried": 12}, {"distance_Å": 1.4, "screening": 0.00169, "electrons": "28 σ, 24 π, 8 δ", "spin": 0, "S²": 0.0, "highest_filled_level_eV": -4.24, "dipole_D": -1.03, "spin_in_other_methods": {"Hartree–Fock": 2}, "next_configuration_eV": 0.08, "starts_tried": 11}, {"distance_Å": 1.5, "screening": 0.000851, "electrons": "28 σ, 24 π, 8 δ", "spin": 0, "S²": 0.0, "highest_filled_level_eV": -4.37, "dipole_D": -0.69, "spin_in_other_methods": {"Hartree–Fock": 2}, "next_configuration_eV": 0.26, "starts_tried": 11}, {"distance_Å": 1.6, "screening": 0.000259, "electrons": "28 σ, 24 π, 8 δ", "spin": 0, "S²": 0.0, "highest_filled_level_eV": -4.46, "dipole_D": -0.41, "spin_in_other_methods": {"Hartree–Fock": 2}, "next_configuration_eV": 0.37, "starts_tried": 14}, {"distance_Å": 1.8, "screening": -0.000441, "electrons": "28 σ, 24 π, 8 δ", "spin": 0, "S²": 0.0, "highest_filled_level_eV": -4.56, "dipole_D": -0.05, "spin_in_other_methods": {"Hartree–Fock": 2}, "next_configuration_eV": 0.45, "starts_tried": 12}, {"distance_Å": 2.0, "screening": -0.000737, "electrons": "28 σ, 24 π, 8 δ", "spin": 0, "S²": 0.0, "highest_filled_level_eV": -4.58, "dipole_D": 0.04, "spin_in_other_methods": {"Hartree–Fock": 2}, "next_configuration_eV": 0.4, "starts_tried": 13}]}, "convergence_with_the_basis": [{"distance_Å": 0.35, "r²SCAN_eV": {"double_zeta": 3272.8, "triple_zeta": 3239.6, "quadruple_zeta": 3236.6}, "triple_over_quadruple_in_%": 0.1}, {"distance_Å": 0.8, "r²SCAN_eV": {"double_zeta": 264.3, "triple_zeta": 261.2, "quadruple_zeta": 260.7}, "triple_over_quadruple_in_%": 0.2}, {"distance_Å": 1.2, "r²SCAN_eV": {"double_zeta": 35.59, "triple_zeta": 34.93, "quadruple_zeta": 34.86}, "triple_over_quadruple_in_%": 0.2}, {"distance_Å": 1.6, "r²SCAN_eV": {"double_zeta": 1.778, "triple_zeta": 1.501, "quadruple_zeta": 1.469}, "triple_over_quadruple_in_%": 2.2}], "against_VASP": {"about": "How close VASP's PAW files can come. These are other runs than those above: r²SCAN without spin and with Fermi smearing of 0.3 eV, for the pair and its atoms, so that both codes treat spin and occupations alike. The values are free energies. VASP had its PBE-made files, a cubic box of 11 Å and the stated cutoff. Its error is against PySCF with all electrons, and includes those of its frozen cores, its overlapping spheres, its cutoff and its box, and that of PySCF's basis. The box's reached 3.5% in tests with Cs, at 3 eV. VASP's error is given as a percentage only where the all-electron repulsion is over 3 eV. A null is a run that didn't converge or finish, as VASP's may not where its spheres overlap far.", "values": [{"distance_Å": 0.8, "all_electrons_eV": 261.3, "VASP_eV": {"Si and Pd at 400 eV": 92.9, "Si and Pd_pv at 400 eV": 124.9, "Si_sv_GW and Pd_sv_GW at 900 eV": 300.7}, "error_in_%": {"Si and Pd at 400 eV": -64.4, "Si and Pd_pv at 400 eV": -52.2, "Si_sv_GW and Pd_sv_GW at 900 eV": 15.1}}, {"distance_Å": 0.9, "all_electrons_eV": 161.8, "VASP_eV": {"Si and Pd at 400 eV": 63.88, "Si and Pd_pv at 400 eV": 83.99, "Si_sv_GW and Pd_sv_GW at 900 eV": 177.6}, "error_in_%": {"Si and Pd at 400 eV": -60.5, "Si and Pd_pv at 400 eV": -48.1, "Si_sv_GW and Pd_sv_GW at 900 eV": 9.8}}, {"distance_Å": 1.0, "all_electrons_eV": 97.66, "VASP_eV": {"Si and Pd at 400 eV": 45.09, "Si and Pd_pv at 400 eV": 57.95, "Si_sv_GW and Pd_sv_GW at 900 eV": 106.3}, "error_in_%": {"Si and Pd at 400 eV": -53.8, "Si and Pd_pv at 400 eV": -40.7, "Si_sv_GW and Pd_sv_GW at 900 eV": 8.9}}, {"distance_Å": 1.1, "all_electrons_eV": 58.62, "VASP_eV": {"Si and Pd at 400 eV": 32.2, "Si and Pd_pv at 400 eV": 40.26, "Si_sv_GW and Pd_sv_GW at 900 eV": 63.09}, "error_in_%": {"Si and Pd at 400 eV": -45.1, "Si and Pd_pv at 400 eV": -31.3, "Si_sv_GW and Pd_sv_GW at 900 eV": 7.6}}, {"distance_Å": 1.2, "all_electrons_eV": 34.89, "VASP_eV": {"Si and Pd at 400 eV": 22.73, "Si and Pd_pv at 400 eV": 27.5, "Si_sv_GW and Pd_sv_GW at 900 eV": 36.82}, "error_in_%": {"Si and Pd at 400 eV": -34.9, "Si and Pd_pv at 400 eV": -21.2, "Si_sv_GW and Pd_sv_GW at 900 eV": 5.5}}, {"distance_Å": 1.3, "all_electrons_eV": 20.23, "VASP_eV": {"Si and Pd at 400 eV": 15.29, "Si and Pd_pv at 400 eV": 17.91, "Si_sv_GW and Pd_sv_GW at 900 eV": 20.94}, "error_in_%": {"Si and Pd at 400 eV": -24.4, "Si and Pd_pv at 400 eV": -11.5, "Si_sv_GW and Pd_sv_GW at 900 eV": 3.5}}, {"distance_Å": 1.4, "all_electrons_eV": 11.01, "VASP_eV": {"Si and Pd at 400 eV": 9.303, "Si and Pd_pv at 400 eV": 10.65, "Si_sv_GW and Pd_sv_GW at 900 eV": 11.28}, "error_in_%": {"Si and Pd at 400 eV": -15.5, "Si and Pd_pv at 400 eV": -3.3, "Si_sv_GW and Pd_sv_GW at 900 eV": 2.4}}, {"distance_Å": 1.5, "all_electrons_eV": 5.15, "VASP_eV": {"Si and Pd at 400 eV": 4.67, "Si and Pd_pv at 400 eV": 5.331, "Si_sv_GW and Pd_sv_GW at 900 eV": 5.262}, "error_in_%": {"Si and Pd at 400 eV": -9.3, "Si and Pd_pv at 400 eV": 3.5, "Si_sv_GW and Pd_sv_GW at 900 eV": 2.2}}, {"distance_Å": 1.6, "all_electrons_eV": 1.417, "VASP_eV": {"Si and Pd at 400 eV": 1.319, "Si and Pd_pv at 400 eV": 1.632, "Si_sv_GW and Pd_sv_GW at 900 eV": 1.463}}, {"distance_Å": 1.8, "all_electrons_eV": -2.348, "VASP_eV": {"Si and Pd at 400 eV": -2.36, "Si and Pd_pv at 400 eV": -2.283, "Si_sv_GW and Pd_sv_GW at 900 eV": -2.344}}, {"distance_Å": 2.0, "all_electrons_eV": -3.529, "VASP_eV": {"Si and Pd at 400 eV": -3.57, "Si and Pd_pv at 400 eV": -3.529, "Si_sv_GW and Pd_sv_GW at 900 eV": -3.534}}, {"distance_Å": 2.2, "all_electrons_eV": -3.566, "VASP_eV": {"Si and Pd at 400 eV": -3.617, "Si and Pd_pv at 400 eV": -3.583, "Si_sv_GW and Pd_sv_GW at 900 eV": -3.573}}]}, "notes_on_the_results": {"doubts": ["At 0.8 Å a coupled-cluster amplitude is over 0.25, so one determinant describes the pair poorly, and MP2 and CCSD(T) are less sure there."]}, "run_times": ["a free atom's levels in PySCF, in r²SCAN and then Hartree–Fock, to choose its frozen core, 2 runs (1 atoms): 2 to 4 s each on 16 vCPUs (AMD EPYC).", "all-electron runs of a free atom in PySCF: a search of its configurations in r²SCAN, and then LDA, PBE0, ωB97M-V, Hartree–Fock, MP2 and CCSD(T), 2 runs (1 atoms): 12 to 96 s each on 16 vCPUs (AMD EPYC).", "all-electron runs of the pair at each distance in PySCF: a search of its configurations in r²SCAN, and then LDA, PBE0, ωB97M-V, Hartree–Fock, MP2 and CCSD(T) (2 atoms): 2,800 s on 32 vCPUs (AMD EPYC).", "a search of the pair's configurations, in all-electron Hartree–Fock in PySCF (2 atoms): 593 s on 16 vCPUs (AMD EPYC).", "all-electron runs of a free atom in PySCF, from each high-spin filling of its s and d orbitals: r²SCAN, LDA, PBE0, ωB97M-V, Hartree–Fock, MP2 and CCSD(T) (1 atoms): 70 s on 16 vCPUs (AMD EPYC).", "all-electron r²SCAN single points without spin in PySCF, of the pair and its atoms (2 atoms): 94 s on 16 vCPUs (Intel Xeon)."]}